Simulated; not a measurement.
{"material": "amorphous SiO₂/largely crystalline HfO₂ with an oxide layer of 50% Al and 50% Bi", "family": "dipole layers between amorphous silica and largely crystalline hafnia", "design": {"dopant": "Bi", "codopant": "Al", "share": 50}, "added_cations_1e14_per_cm2": {"Al": 3.63, "Bi": 3.63}, "method": "Learned potentials made this structure. NEP89 quenched the two films, and PET-MAD relaxed them, and then, with every mass set to 25 u, melted the middle of the stack at 5000 K, held it at 3200 K for 4.5 ps, cooled it to 1400 K in 9 ps and then to 100 K, and relaxed it. r²SCAN at 500 eV (PAW, Γ point, dipole correction) then relaxed it for up to 12 steps, towards 0.12 eV/Å. Atoms tagged 0 stayed where the potentials put them, and those tagged 2 moved as one body. The undoped stacks' and crystalline oxides' values were calculated beforehand in the DFT code, with the same PAW files. A threshold shift is the vacuum step of a blank, which is the same stack with a layer of HfO₂, less this stack's.", "check_against_measurements": "This method missed its check: for six elements, differences between mean shifts were 0.32 V off, where 0.25 was allowed and predicting no change gives 0.44. That supports a large change's direction, and not its size. The other quantities are unchecked. Measured with Al alone, in other stacks: +40 mV for each 10¹⁴/cm² (Suarez-Segovia et al., IEEE Electron Device Letters), and +0.12 V for 0.56 nm of its oxide (Zheng et al., IEEE Transactions on Electron Devices, 2022). No measured shift was compared for Bi.", "limits": "There is no silicon channel, gate metal or fixed charge, and the layer was put at the interface by hand. The potentials have no explicit long-range electrostatics. PET-MAD's energies favour large dipoles more than r²SCAN's do, so it probably exaggerates differences between layers. The slab's free faces can set its gap. The melt's height is fixed by an assumed volume for each oxide, which the added thickness mostly repeats.", "note": "This is one small glass. Its step scatters from glass to glass by 0.6 to 1.2 V, depending on the layer, so only the mean of many is a prediction. A state's shares are as the DFT code divides it among the atoms, and another division would give other shares.", "zero_of_the_shifts": "The blank only adds HfO₂ to HfO₂, which should shift nothing, yet its vacuum step lies 0.26 ± 0.05 V from that of the stack with no layer, for an unknown cause. So the zero of these shifts is unsure by about that much, and those from the blank were mostly more negative than the measured ones.", "threshold_shift_of_all_cells_V": {"mean": -0.333, "standard_error": 0.073, "cells": 126, "mean_from_the_stack_with_no_layer": -0.07}, "r2SCAN": {"vacuum_step_hafnia_less_silica_eV": -0.82, "slab_gap_eV": 3.301, "highest_filled_state_shares": {"Si": 0.0, "O": 0.96, "Hf": 0.04, "Bi": 0.0, "Al": 0.0}, "lowest_empty_state_shares": {"Si": 0.01, "O": 0.46, "Hf": 0.05, "Bi": 0.46, "Al": 0.03}, "threshold_shift_V": -0.959, "largest_force_left_eV_per_angstrom": 0.094, "dopants": {"Al": {"effective_coordination_number": 3.93, "oxygen_bond_angstrom": 1.776, "share_of_its_oxygens_on_Si": 0.14, "share_of_its_oxygens_on_Hf": 0.64}, "Bi": {"effective_coordination_number": 3.47, "oxygen_bond_angstrom": 2.193, "share_of_its_oxygens_on_Si": 0.53, "share_of_its_oxygens_on_Hf": 0.33}}, "Si_O_Si_bridges": 44, "oxygens_on_one_Si": 9, "O_O_bonds": 0}, "structure_from_the_learned_potentials": {"cell_angstrom": [10.5, 10.5, 29.0], "elements": "Si O O Si O O O O O O O O O O Si O O O O Si O Si O Si O O O Si O O Si O Si Si O O O O O Si O O Si Si Si Si Si O O O O O O Si Si O O O Si Si Si Si O O O O O O Si Si O O O O O Hf O O Hf Hf O O O Hf Hf O Hf O Hf O O Hf O O O O O O O O O O Hf Hf O Hf O Hf Hf Hf O O Hf O O O O O O O O Hf O O O O O O Hf O O Hf O Hf Hf O Hf O Hf Hf Hf O O O O O O O O O Bi Al Bi O O O O Bi Al O Al Bi O Al", "tags": "01100000110010110111111101010010011001101110101111100110110000110000011012222112121222122211122222122121112111112111221112112121122211112221212211111111111111111111", "positions_angstrom": [[5.218, 5.362, 7.978], [0.717, 6.434, 12.145], [0.355, 4.104, 9.561], [4.324, 3.213, 6.09], [1.137, 1.319, 5.905], [6.629, 0.207, 6.108], [0.399, 10.289, 8.059], [4.559, 6.758, 7.419], [2.816, 3.507, 10.214], [3.954, 2.127, 12.203], [2.836, 3.386, 5.448], [2.194, 7.564, 6.635], [0.647, 8.104, 10.056], [7.838, 1.337, 8.225], [1.516, 2.997, 9.39], [8.242, 3.777, 9.143], [4.456, 1.588, 6.218], [8.967, 9.368, 9.58], [6.185, 8.706, 13.652], [6.982, 2.075, 14.777], [5.299, 5.628, 9.567], [4.419, 9.816, 9.397], [3.567, 0.426, 10.211], [7.247, 2.568, 11.868], [0.028, 6.51, 5.487], [9.137, 7.95, 11.801], [10.154, 7.907, 7.64], [10.244, 7.082, 11.005], [5.563, 3.87, 5.213], [4.366, 4.037, 7.512], [0.614, 1.014, 11.69], [4.326, 9.26, 6.267], [7.028, 4.199, 5.915], [9.485, 4.796, 9.068], [5.82, 7.091, 11.84], [3.38, 8.829, 8.631], [7.637, 2.713, 6.123], [5.372, 8.948, 10.339], [4.494, 9.917, 12.43], [1.472, 2.885, 6.184], [4.566, 4.693, 11.821], [7.277, 9.746, 11.659], [5.857, 8.901, 11.988], [0.607, 7.782, 6.317], [3.353, 3.587, 11.759], [0.201, 0.11, 6.438], [8.767, 9.423, 11.206], [6.346, 2.444, 10.453], [10.006, 10.357, 11.712], [6.843, 1.689, 13.185], [3.316, 6.876, 11.13], [1.792, 2.91, 7.776], [9.182, 0.542, 6.127], [4.741, 6.153, 11.004], [7.741, 2.294, 9.542], [9.522, 5.233, 7.536], [8.56, 1.987, 10.977], [0.922, 1.72, 10.258], [10.381, 8.952, 8.872], [7.81, 1.194, 6.623], [5.103, 0.162, 6.66], [3.623, 8.076, 7.206], [9.392, 6.039, 10.101], [7.509, 4.07, 12.437], [5.194, 0.178, 8.267], [0.514, 9.245, 5.603], [6.644, 5.122, 7.21], [0.252, 3.848, 5.711], [9.777, 5.136, 5.949], [3.568, 0.594, 11.813], [0.135, 2.01, 12.923], [8.309, 4.967, 5.228], [10.206, 1.71, 19.494], [5.489, 8.444, 21.962], [5.49, 5.725, 21.778], [1.992, 6.979, 23.359], [1.992, 5.726, 21.778], [3.806, 4.607, 20.047], [7.35, 6.54, 16.917], [5.487, 1.724, 23.351], [7.338, 9.605, 20.133], [3.737, 0.431, 23.716], [1.199, 1.079, 15.857], [7.238, 9.561, 22.248], [0.24, 4.316, 22.265], [1.986, 3.199, 21.969], [10.072, 1.308, 14.745], [7.236, 2.871, 23.785], [8.986, 1.724, 23.353], [8.989, 3.202, 21.972], [9.204, 10.136, 14.718], [1.823, 4.934, 19.574], [7.728, 1.578, 18.62], [7.238, 8.125, 23.781], [1.982, 0.475, 21.764], [8.993, 5.73, 21.784], [8.986, 0.477, 21.765], [1.991, 8.446, 21.961], [0.072, 4.23, 20.156], [0.237, 2.87, 23.787], [5.487, 0.473, 21.763], [3.215, 6.68, 14.357], [3.739, 4.314, 22.258], [1.583, 0.962, 19.704], [3.964, 9.869, 15.33], [2.531, 8.252, 19.067], [3.741, 8.127, 23.78], [9.59, 8.739, 16.13], [5.589, 5.555, 19.608], [8.828, 3.357, 19.347], [7.736, 5.669, 15.169], [0.349, 9.777, 20.135], [5.49, 6.977, 23.36], [3.856, 4.873, 16.409], [2.19, 2.674, 18.828], [8.521, 2.452, 15.11], [7.236, 0.429, 23.72], [3.742, 5.682, 23.732], [5.412, 7.254, 16.13], [9.607, 9.828, 17.712], [1.327, 6.814, 19.402], [3.74, 9.562, 22.244], [5.05, 2.391, 17.5], [9.007, 4.306, 17.691], [7.24, 5.682, 23.738], [9.531, 6.757, 16.761], [8.99, 8.448, 21.97], [6.748, 7.171, 18.928], [9.02, 0.027, 19.455], [5.49, 3.198, 21.966], [0.247, 5.683, 23.741], [1.986, 1.724, 23.352], [1.28, 4.87, 17.581], [5.627, 8.848, 19.436], [2.264, 9.803, 16.217], [7.206, 4.312, 20.119], [0.241, 9.564, 22.246], [0.234, 0.429, 23.721], [8.992, 6.981, 23.366], [5.85, 9.219, 15.472], [7.239, 4.316, 22.263], [2.866, 7.887, 17.093], [3.737, 2.871, 23.781], [0.244, 8.127, 23.78], [5.685, 9.98, 17.826], [3.758, 9.585, 20.123], [2.196, 3.985, 12.814], [2.004, 0.353, 12.269], [6.159, 5.002, 17.696], [7.587, 8.462, 16.305], [6.318, 5.342, 13.715], [10.225, 5.124, 16.716], [2.295, 3.191, 16.697], [0.373, 4.241, 15.26], [6.022, 3.384, 15.098], [2.101, 10.208, 18.21], [6.562, 0.833, 15.768], [2.425, 7.79, 12.831], [6.265, 1.153, 17.602], [0.942, 8.707, 15.31], [5.311, 3.876, 16.683], [0.184, 4.382, 13.135], [4.269, 7.211, 19.353], [3.727, 6.658, 16.037]]}, "structure_after_r2SCAN": {"cell_angstrom": [10.5, 10.5, 29.0], "elements": "Si O O Si O O O O O O O O O O Si O O O O Si O Si O Si O O O Si O O Si O Si Si O O O O O Si O O Si Si Si Si Si O O O O O O Si Si O O O Si Si Si Si O O O O O O Si Si O O O O O Hf O O Hf Hf O O O Hf Hf O Hf O Hf O O Hf O O O O O O O O O O Hf Hf O Hf O Hf Hf Hf O O Hf O O O O O O O O Hf O O O O O O Hf O O Hf O Hf Hf O Hf O Hf Hf Hf O O O O O O O O O Bi Al Bi O O O O Bi Al O Al Bi O Al", "tags": "01100000110010110111111101010010011001101110101111100110110000110000011012222112121222122211122222122121112111112111221112112121122211112221212211111111111111111111", "positions_angstrom": [[5.218, 5.362, 7.978], [0.723, 6.45, 12.164], [0.354, 4.06, 9.583], [4.324, 3.213, 6.09], [1.137, 1.319, 5.905], [6.629, 0.207, 6.108], [0.399, 10.289, 8.059], [4.559, 6.758, 7.419], [2.872, 3.474, 10.141], [3.939, 2.09, 12.192], [2.836, 3.386, 5.448], [2.194, 7.564, 6.635], [0.663, 8.129, 10.058], [7.838, 1.337, 8.225], [1.537, 2.976, 9.38], [8.246, 3.798, 9.126], [4.456, 1.588, 6.218], [8.941, 9.32, 9.532], [6.296, 8.657, 13.55], [7.072, 2.019, 14.629], [5.359, 5.6, 9.55], [4.432, 9.803, 9.385], [3.586, 0.406, 10.204], [7.247, 2.546, 11.792], [0.028, 6.51, 5.487], [9.146, 7.958, 11.791], [10.154, 7.907, 7.64], [10.275, 7.102, 11.011], [5.563, 3.87, 5.213], [4.366, 4.037, 7.512], [0.667, 0.949, 11.647], [4.326, 9.26, 6.267], [7.028, 4.199, 5.915], [9.506, 4.795, 9.07], [5.805, 7.054, 11.794], [3.38, 8.829, 8.631], [7.637, 2.713, 6.123], [5.391, 8.913, 10.293], [4.534, 9.876, 12.397], [1.472, 2.885, 6.184], [4.606, 4.635, 11.764], [7.284, 9.759, 11.581], [5.891, 8.875, 11.927], [0.607, 7.782, 6.317], [3.384, 3.55, 11.689], [0.201, 0.11, 6.438], [8.767, 9.415, 11.157], [6.344, 2.436, 10.388], [10.02, 10.348, 11.602], [6.847, 1.621, 13.063], [3.301, 6.782, 11.038], [1.792, 2.91, 7.776], [9.182, 0.542, 6.127], [4.74, 6.108, 10.959], [7.748, 2.312, 9.508], [9.522, 5.233, 7.536], [8.574, 1.988, 10.922], [0.99, 1.68, 10.236], [10.381, 8.952, 8.872], [7.81, 1.194, 6.623], [5.103, 0.162, 6.66], [3.623, 8.076, 7.206], [9.444, 6.038, 10.107], [7.507, 4.042, 12.35], [5.194, 0.178, 8.267], [0.514, 9.245, 5.603], [6.644, 5.122, 7.21], [0.252, 3.848, 5.711], [9.777, 5.136, 5.949], [3.591, 0.545, 11.804], [0.222, 1.974, 12.858], [8.309, 4.967, 5.228], [10.674, 1.519, 19.22], [5.972, 8.277, 21.652], [5.973, 5.558, 21.468], [2.475, 6.812, 23.049], [2.474, 5.559, 21.468], [4.253, 4.45, 19.749], [7.648, 6.487, 16.64], [5.97, 1.557, 23.041], [7.821, 9.425, 19.829], [4.22, 0.264, 23.406], [1.444, 1.049, 15.75], [7.721, 9.395, 21.938], [0.722, 4.15, 21.955], [2.469, 3.032, 21.659], [10.253, 1.451, 14.75], [7.718, 2.704, 23.475], [9.468, 1.557, 23.044], [9.471, 3.035, 21.662], [9.514, 10.232, 14.582], [2.271, 4.808, 19.225], [8.214, 1.367, 18.378], [7.72, 7.959, 23.472], [2.465, 0.309, 21.454], [9.475, 5.563, 21.474], [9.468, 0.31, 21.455], [2.473, 8.279, 21.651], [0.562, 4.053, 19.848], [0.719, 2.704, 23.477], [5.97, 0.306, 21.454], [3.449, 6.534, 14.268], [4.221, 4.147, 21.948], [2.065, 0.903, 19.429], [4.186, 9.879, 15.22], [2.86, 8.179, 18.89], [4.223, 7.961, 23.47], [9.877, 8.633, 15.772], [6.009, 5.422, 19.339], [9.283, 3.171, 19.123], [7.912, 5.631, 14.866], [0.885, 9.59, 19.822], [5.972, 6.811, 23.05], [4.171, 4.82, 16.416], [2.588, 2.597, 18.431], [8.582, 2.485, 14.932], [7.718, 0.262, 23.41], [4.225, 5.516, 23.423], [5.654, 7.201, 16.007], [10.106, 9.581, 17.421], [1.72, 6.661, 19.12], [4.222, 9.395, 21.934], [5.505, 2.3, 17.484], [9.412, 4.055, 17.449], [7.722, 5.516, 23.428], [9.797, 6.604, 16.42], [9.472, 8.282, 21.66], [7.135, 7.048, 18.673], [9.514, -0.179, 19.17], [5.972, 3.031, 21.656], [0.73, 5.516, 23.431], [2.468, 1.557, 23.042], [1.6, 4.77, 17.224], [6.036, 8.704, 19.227], [2.475, 9.729, 16.018], [7.653, 4.154, 19.828], [0.723, 9.397, 21.936], [0.717, 0.262, 23.411], [9.474, 6.814, 23.056], [6.06, 9.171, 15.379], [7.721, 4.149, 21.953], [3.084, 7.824, 16.897], [4.219, 2.705, 23.472], [0.726, 7.96, 23.47], [6.069, 9.862, 17.638], [4.196, 9.48, 19.856], [2.198, 3.996, 12.679], [2.031, 0.256, 12.246], [6.592, 4.892, 17.439], [7.887, 8.412, 16.022], [6.318, 5.292, 13.629], [10.503, 4.977, 16.459], [2.61, 3.112, 16.329], [0.464, 3.974, 15.007], [6.066, 3.284, 14.954], [2.552, 10.159, 17.975], [6.786, 0.747, 15.616], [2.525, 7.697, 12.838], [6.67, 1.033, 17.468], [1.236, 8.596, 14.965], [5.598, 3.761, 16.611], [0.166, 4.309, 12.913], [4.634, 7.095, 19.094], [3.976, 6.573, 15.945]]}, "run_times": ["melt and quench of 2 cells with the learned potential PET-MAD, 64 runs (164 atoms): 3,528 to 5,524 s each on 4 vCPUs (AMD EPYC).", "r²SCAN relaxation, 128 runs (164 atoms): 132 to 892 s each on 16 vCPUs (AMD EPYC, Intel Xeon).", "HSE06 single point, 4 runs (164 atoms): 434 to 742 s each on 16 vCPUs (AMD EPYC, Intel Xeon)."]}